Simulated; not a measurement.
{"series": "Scattering at W(100), with one point defect in a cell", "what_changes": "the defect", "about": "These values are gathered from the members' own records, and the series may have further members that aren't given here. A pair of members is compared in the methods that have both. The methods disagree on it if two put it in opposite orders, each by more than any stated margin, and it's otherwise too close to tell if one is within that margin. Signs are counted likewise. A percentage is null where the mean size is within the margin. Agreement between methods doesn't show that they're right.", "quantities": [{"quantity": "drift_lost", "methods_and_checks": ["Plane-wave PAW DFT in the DFT code gave the probabilities with which the face reflects each Bloch state at the Fermi level of a half-infinite crystal into each other one. Boltzmann's equation then gave what that costs a current along the face, with the crystal's own band velocities and one mean free path for all states. Nothing is fitted. Structures were relaxed in r²SCAN (with rVV10 under a sheet), in cells about 1 nm wide, but for steps and ordered layers. A learned potential first relaxed any defects and roughness, and annealed or melted any cover that was laid at random, which may have ordered. All methods share those structures. Faces and their endings were chosen by their geometry, and not by their energies. drift_lost is 0 for a face that keeps every electron's velocity along it, and 1 for a diffuse one, and it passes 1 where electrons are turned back. One minus it is the specularity that gives a thick film the same resistivity under Fuchs' boundary condition on this crystal's own Fermi surface. That isn't the one that the free-electron formula would fit, nor the share that keeps its wavevector. The added resistivity times the thickness is for one such face on a film that is much thicker than the mean free path, and doesn't depend on that path. Both are means over the current's directions in the face, unless one is named. A point defect's cross-section is the rise in drift_lost over the flat bare face's, times the area for each defect. The atoms are frozen. Left out are roughness on scales beyond the cell, any conduction by surface states or by a covering layer itself, collisions while an electron lingers at the face, and a thin film's own quantised bands. This method missed its lab check. The main method differed from 14 measured rises in resistivity of thin single-crystal films, of 6 elemental metals, by a factor of 1.8 on average (all too low), with a guessed roughness or cover and the other face diffuse. In the one magnet it was over fourfold too low. It differed from 12 measured effects of covering or roughening a face by a factor of 2.0 on average, and on differences between one metal's covers did hardly better than predicting none. Nearly all of those measurements are from one laboratory. No compound has a firm check. Earlier calculations of scattering at faces missed too. For adsorbates in eight small cells, a cutoff of 570 eV, a thicker slab and a denser self-consistent mesh each moved drift_lost by at most 1.5%, four times the summed k-points by at most 3% (but one bare face's by 7%), and a deeper and finer relaxation by at most 6%. Cells 1.5 times as wide moved it by at most 3% for four rough faces and by +13% for an oxidised one, and raised four lone adsorbates' cross-sections by 0 to 23%. A smearing of 0.2 eV can itself change a face's reflections. Quantum wave packets, in tight-binding models fitted to DFT, were run on wide unrelaxed films 4 to 10 nm thick, with a lifetime of 15 fs. Their rise over the bulk's resistivity was the following multiple of this model's for the same finite film: 1.07 to 1.4 for rough Cu(111) and Cu(100), 1.4 to 1.6 for rough Rh(111), 1.6 to 2.4 for rough Mo(100), 0.8 to 0.9 for flat Cu(111), 1.2 to 1.3 for flat Rh(111), and 1.6 to 1.9 for flat Mo(100). On flat Cu(100) they gave a rise of 2 to 4%, where this model gives under 0.5%."], "members": [{"member": "flat and bare", "note": "In this cell the flat bare face is reconstructed, with its outermost atoms 0.27 Å rms off the crystal's period. It may differ in another cell or when warm.", "r²SCAN": 0.427, "PBEsol": 0.479, "LAK": 0.361, "PBEsol+SOC": 0.421}, {"member": "one adsorbed Al in the cell", "note": "It has one in each 161 Å². In this cell the flat bare face is reconstructed, with its outermost atoms 0.27 Å rms off the crystal's period. It may differ in another cell or when warm.", "r²SCAN": 0.648, "PBEsol": 0.667, "LAK": 0.618, "PBEsol+SOC": 0.613}, {"member": "one adsorbed C in the cell", "note": "It has one in each 161 Å². In this cell the flat bare face is reconstructed, with its outermost atoms 0.27 Å rms off the crystal's period. It may differ in another cell or when warm.", "r²SCAN": 0.66, "PBEsol": 0.667, "LAK": 0.652, "PBEsol+SOC": 0.634}, {"member": "one adsorbed Cl in the cell", "note": "It has one in each 161 Å². In this cell the flat bare face is reconstructed, with its outermost atoms 0.27 Å rms off the crystal's period. It may differ in another cell or when warm.", "r²SCAN": 0.528, "PBEsol": 0.569, "LAK": 0.484, "PBEsol+SOC": 0.511}, {"member": "one adsorbed F in the cell", "note": "It has one in each 161 Å². In this cell the flat bare face is reconstructed, with its outermost atoms 0.27 Å rms off the crystal's period. It may differ in another cell or when warm.", "r²SCAN": 0.56, "PBEsol": 0.591, "LAK": 0.502, "PBEsol+SOC": 0.538}, {"member": "one adsorbed H in the cell", "note": "It has one in each 161 Å². In this cell the flat bare face is reconstructed, with its outermost atoms 0.27 Å rms off the crystal's period. It may differ in another cell or when warm.", "r²SCAN": 0.506, "PBEsol": 0.551, "LAK": 0.472, "PBEsol+SOC": 0.494}, {"member": "one adsorbed N in the cell", "note": "It has one in each 161 Å². In this cell the flat bare face is reconstructed, with its outermost atoms 0.27 Å rms off the crystal's period. It may differ in another cell or when warm.", "r²SCAN": 0.646, "PBEsol": 0.666, "LAK": 0.638, "PBEsol+SOC": 0.624}, {"member": "one adsorbed O in the cell", "note": "It has one in each 161 Å². In this cell the flat bare face is reconstructed, with its outermost atoms 0.27 Å rms off the crystal's period. It may differ in another cell or when warm.", "r²SCAN": 0.549, "PBEsol": 0.575, "LAK": 0.513, "PBEsol+SOC": 0.529}, {"member": "one adsorbed Ru in the cell", "note": "It has one in each 161 Å². In this cell the flat bare face is reconstructed, with its outermost atoms 0.27 Å rms off the crystal's period. It may differ in another cell or when warm.", "r²SCAN": 0.655, "PBEsol": 0.674, "LAK": 0.638, "PBEsol+SOC": 0.615}, {"member": "one adsorbed S in the cell", "note": "It has one in each 161 Å². In this cell the flat bare face is reconstructed, with its outermost atoms 0.27 Å rms off the crystal's period. It may differ in another cell or when warm.", "r²SCAN": 0.607, "PBEsol": 0.624, "LAK": 0.555, "PBEsol+SOC": 0.578}, {"member": "one adsorbed Si in the cell", "note": "It has one in each 161 Å². In this cell the flat bare face is reconstructed, with its outermost atoms 0.27 Å rms off the crystal's period. It may differ in another cell or when warm.", "r²SCAN": 0.641, "PBEsol": 0.663, "LAK": 0.612, "PBEsol+SOC": 0.616}, {"member": "one adsorbed Ta in the cell", "note": "It has one in each 161 Å². In this cell the flat bare face is reconstructed, with its outermost atoms 0.27 Å rms off the crystal's period. It may differ in another cell or when warm.", "r²SCAN": 0.659, "PBEsol": 0.682, "LAK": 0.651, "PBEsol+SOC": 0.633}, {"member": "one adsorbed Ti in the cell", "note": "It has one in each 161 Å². In this cell the flat bare face is reconstructed, with its outermost atoms 0.27 Å rms off the crystal's period. It may differ in another cell or when warm.", "r²SCAN": 0.63, "PBEsol": 0.657, "LAK": 0.599, "PBEsol+SOC": 0.603}, {"member": "one adsorbed W in the cell", "note": "It has one in each 161 Å². In this cell the flat bare face is reconstructed, with its outermost atoms 0.27 Å rms off the crystal's period. It may differ in another cell or when warm.", "r²SCAN": 0.683, "PBEsol": 0.696, "LAK": 0.677, "PBEsol+SOC": 0.645}, {"member": "one of its outermost W atoms missing from the cell", "note": "It has one in each 161 Å². In this cell the flat bare face is reconstructed, with its outermost atoms 0.27 Å rms off the crystal's period. It may differ in another cell or when warm.", "r²SCAN": 0.642, "PBEsol": 0.66, "LAK": 0.626, "PBEsol+SOC": 0.619}], "agreement": {"margin": 0.02, "all methods": {"on_each_member's_sign": {"agree": 15, "disagree": 0}, "on_each_pair's_order": {"agree": 72, "disagree": 0, "too_close_to_tell": 33}}, "PBEsol against r²SCAN": {"on_each_member's_sign": {"agree": 15, "disagree": 0}, "on_each_pair's_order": {"agree": 74, "disagree": 0, "too_close_to_tell": 31}, "mean_difference": 0.0253, "mean_absolute_difference_as_percent_of_the_mean_size": 4.2, "mean_absolute_difference_in_changes_between_members_as_percent_of_their_mean_size": 17.4}, "LAK against r²SCAN": {"on_each_member's_sign": {"agree": 15, "disagree": 0}, "on_each_pair's_order": {"agree": 77, "disagree": 0, "too_close_to_tell": 28}, "mean_difference": -0.0295, "mean_absolute_difference_as_percent_of_the_mean_size": 4.9, "mean_absolute_difference_in_changes_between_members_as_percent_of_their_mean_size": 28.4}, "PBEsol+SOC against r²SCAN": {"on_each_member's_sign": {"agree": 15, "disagree": 0}, "on_each_pair's_order": {"agree": 74, "disagree": 0, "too_close_to_tell": 31}, "mean_difference": -0.0245, "mean_absolute_difference_as_percent_of_the_mean_size": 4.1, "mean_absolute_difference_in_changes_between_members_as_percent_of_their_mean_size": 13.2}}}]}